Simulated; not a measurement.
{"formula": "Ba2MgAu", "space_group": "Amm2", "property": "optical response and colour of a metal", "method": {"name": "r²SCAN", "program": "dft", "known_error": "In our tests on 21 metals, its reflectance near 633 nm missed the measured one by 4 percentage points in the median, but by 19 to 28 in copper, TiN and AuAl₂, and in an earlier test by 38 in VN."}, "notes": ["The spectrum is that of independent particles, without local fields or spin–orbit coupling. The free electrons' damping isn't calculated, but taken as 0.1 eV. The transitions between bands are smeared by 0.1 eV, and their lifetimes, which would smooth peaks and dips, are left out.", "A reflectance is a flat surface's at normal incidence, and the colour is that of its mirror reflection in daylight. They and ε are means over polarisations. The film is free-standing and has that mean ε, and the sunlight is AM1.5G. The sphere is far smaller than the wavelength, and a value for a range is a mean over photon energy. The dip is the lowest clear local minimum from 390 to 750 nm, and its place is only rough.", "r²SCAN puts the filled d bands of Au too high, so any transitions from them begin too low, in a true metal by some tenths of an eV.", "The lowest plasmon is taken as the first energy at which ε₁ rises through zero with an ε₂ under 2, or under 5 if that zero is sharp. The strongest peak of energy loss can lie far higher."], "caution": "The crystal's structure or ground state is in some doubt; see the notes after the results.", "structure": {"cell": {"a": 4.835, "b": 5.009, "c": 12.724}, "sites": [["Ba", "2a", 0, 0, 0], ["Ba", "2b", 0.5, 0, 0.2863], ["Mg", "2a", 0, 0, 0.6962], ["Au", "2b", 0.5, 0, 0.5881]], "relaxed_in": "r²SCAN", "starting_structure": "a calculated one from the Alexandria database"}, "values": {"unscreened_plasma_energy_of_free_electrons_eV": 2.83, "least_unscreened_plasma_energy_over_polarisations_eV": 2.26, "polarisation_of_plasmon_and_onset": "along a", "lowest_plasmon_eV": 7.52, "interband_onset_eV": null, "reflectance_percent": {"450 nm": 44, "550 nm": 55, "633 nm": 68, "650 nm": 69}, "permittivity_at_633_nm": {"ε1": -7.8, "ε2": 6.2}, "dip_in_reflectance": {"wavelength_nm": 450, "reflectance_percent": 44}, "interband_ε2": {"0.5 eV": 77, "0.75 eV": 53, "1 eV": 31, "1.25 eV": 27, "1.5 eV": 17, "2 eV": 5.8, "3 eV": 5.3, "5 eV": 5.2}, "plasmonic_quality_−ε1/ε2_at_633_nm": 1.3, "colour_CIELAB": {"L*": 80, "a*": 6, "b*": 11, "C*": 13}, "sunlight_absorbed_by_an_opaque_piece_percent": 35, "daylight_through_a_10_nm_film_percent": 55, "width_of_hyperbolic_range_eV": 0.0, "absorption_of_a_small_sphere_in_water_um2_per_um3": {"400 to 700 nm": 43, "700 to 1350 nm": 5.5}, "mean_interband_ε2_from_800_to_2500_nm": 39}, "ground_state": {"method": "r²SCAN", "program": "dft", "energy_above_hull_meV_per_atom": 68, "magnetic_order": "none"}, "notes_on_the_results": {"notes": ["The free electrons' plasma energy is 2.83 eV (3.2 along a, 3.0 along b and 2.3 along c). The plasmon is given for light polarised along a, where the crystal conducts best. That polarisation's ε₁ first rises through zero at 0.36 eV, but with an ε₂ of 98 that is too damped to count as a plasmon. The lowest zero that is sharp, or has little loss, is the plasmon at 7.52 eV. By axis, the lowest plasmons are: 7.52 eV (a zero at 0.36 eV is too damped) along a, 3.64 eV (a zero at 0.32 eV is too damped) along b and 4.04 eV (a zero at 0.25 eV is too damped) along c.", "Up to 8 eV, the mean ε₂ of the transitions between bands has local peaks of 78 at 0.6 eV and 5.2 at 5.0 eV. For light polarised along a, the ε₂ of the transitions between bands is already over 1 at 0.3 eV, the lowest energy that is looked at, so no onset is given. A clear window, in which it stays under 1 just above the plasmon, is looked for only where the plasmon lies under 5 eV.", "At 633 nm, depending on the polarisation, it reflects 70% along a, 63% along b and 70% along c, a contrast of 7 points.", "Between 0.5 and 5 eV, a small sphere of it in water absorbs with its most prominent peak at 3.46 eV, where its cross-section for each volume is 133 μm² per μm³ and ε is −3.7 + 2.1i for the polarisation that absorbs most. The sphere's plasmon needs ε₁ near −3.5 and a small ε₂.", "From 3.65 eV to 4.13 eV, ε₁ is negative for one polarisation and positive for another, and that is the widest of several such stretches. But to count as hyperbolic it has to be larger in size than ε₂ in both, and no such range is 0.05 eV wide. Within that stretch it comes nearest at 3.91 eV, where ε is −0.54 + 2.2i along a, 1.5 + 2.1i along b and −0.83 + 1.2i along c.", "The remaining notes are on the crystal's structure and ground state.", "Another structure of this formula, one from Alexandria in space group R3m, lies 25 meV per atom below the crystal."]}, "run_times": {"this_property": ["r²SCAN single point with independent-particle optics (4 atoms, 420 k-points, 210-point k-mesh for the optics, 76 bands, k·p interpolation between the k-points): 1.7 min on 4 vCPUs (Intel Xeon)."]}}